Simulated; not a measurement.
{"formula": "AuGeP2", "space_group": "I-42d", "property": "relaxed structure and formation energy", "method": {"name": "r²SCAN", "program": "our DFT code", "known_error": "On compounds other than oxides and halides in our tests, it missed measured formation enthalpies by 0.06 eV per atom and volumes by 1.6% on average. Its competing phases and elements may have used any of our builds. Put on one zero, their energies agreed within 0.13 meV per atom in nine of ten, but about one magnetic run in fifty ended in another state."}, "notes": ["A learned potential took the relaxation's first steps, and DFT finished it. No distortion of lower symmetry was looked for, except any that an order of spins or orbitals brings, so the crystal may be unstable against one.", "The values with spin–orbit coupling rest on a further run, with no atom moved. All the others leave it out. In our tests on six compounds, our DFT code and VASP differed by 0.01 eV per atom on average in the coupling's effect on the formation energy.", "The hull is built from a list of measured and predicted phases of these elements, in the same method. Most of those were relaxed by a learned potential and then loosely by DFT, which in a few left the potential's cell as it was.", "In our tests the cohesive energies of 22 transition metals missed by 0.4 eV per atom on average, and a compound carries its elements' errors in proportion.", "The states at the Fermi level are averaged over about 0.1 eV.", "The formation energy is relative to fcc Au, diamond Ge and black P (measured enthalpies usually start from red P or else from white P, which lies higher).", "Our list of phases has no other structure of this formula, so none was compared."], "structure": {"cell": {"a": 5.563, "c": 10.72}, "sites": [["Au", "4a", 0, 0, 0], ["Ge", "4b", 0, 0, 0.5], ["P", "8d", 0.2577, 0.25, 0.125]], "relaxed_in": "r²SCAN", "before_relaxation": {"source": "a calculated one from the Alexandria database", "space_group": "I-42d", "cell": {"a": 5.615, "c": 10.86}, "sites": [["Au", "4a", 0, 0, 0], ["Ge", "4b", 0, 0, 0.5], ["P", "8d", 0.257, 0.25, 0.125]]}}, "values": {"formation_energy_eV_per_atom": -0.003, "energy_above_hull_meV_per_atom": 133, "cohesive_energy_eV_per_atom": 3.52, "band_gap_eV": 0.0, "states_at_fermi_level_per_eV_per_atom": 0.49, "unenhanced_sommerfeld_coefficient_mJ_per_K2_per_mol_of_atoms": 1.16, "density_g_per_cm3": 6.64, "volume_Å3_per_atom": 20.73, "magnetic_order": "none", "formation_energy_with_spin_orbit_eV_per_atom": -0.019, "band_gap_with_spin_orbit_eV": 0.0, "states_at_fermi_level_with_spin_orbit_per_eV_per_atom": 0.48, "dimensions_of_bonding": 3, "is_polar": false, "nearest_neighbours_Å": {"Ge–P": 2.36, "Au–P": 2.41}, "neighbours": {"Au": "4 P at 2.41 Å [AuP₄ tetrahedron]", "Ge": "4 P at 2.36 Å [GeP₄ tetrahedron]", "P": "2 Ge at 2.36 Å and 2 Au at 2.41 Å"}, "shortest_distances_of_other_pairs_Å": {"Au–Au": 3.86, "Au–Ge": 3.86, "Ge–Ge": 3.86}, "lowest_mixture_of_other_formulas": [{"formula": "AuGeP", "space_group": "Cc", "share_of_atoms": 0.75, "formation_energy_eV_per_atom": -0.181, "structure_is_from": "our own calculations"}, {"formula": "P", "share_of_atoms": 0.25}], "energy_above_that_mixture_meV_per_atom": 133}, "notes_on_the_results": {"notes": ["Through its 4 P, Au shares corners with 4 Au (Au–P–Au 107°) and 8 Ge. Through its 4 P, Ge shares corners with 8 Au and 4 Ge (Ge–P–Ge 110°).", "No lower state came from starting with parallel or opposed spins."]}, "run_times": {"relaxation_and_ground_state": ["The learned potential PET-MAD, first guess at the structure, which DFT may not use (8 atoms): 10 s on 4 vCPUs (AMD EPYC).", "Our DFT code, r²SCAN single point, 7 runs (8 atoms): from 7 s (200 k-points, light settings) to 16 s (600 k-points) on 4 vCPUs, summing to 81 s.", "Our DFT code, r²SCAN single point, 4 runs (16 atoms, spin-polarised, light settings): from 13 s (100 k-points) to 17 s (128 k-points) on 16 vCPUs (AMD EPYC), summing to 57 s.", "Our DFT code, r²SCAN relaxation (8 atoms, 245 k-points, 5 steps): 13 s on 4 vCPUs (Intel Xeon).", "Our DFT code, r²SCAN single point with band energies (8 atoms, 245 k-points, bands at 128 k-points): 24 s on 4 vCPUs (AMD EPYC).", "Our DFT code, r²SCAN single point with density of states (8 atoms, 147 k-points, 1,176-point k-mesh for the density of states): 18 s on 4 vCPUs (AMD EPYC).", "Our DFT code, r²SCAN+SOC single point with density of states (8 atoms, 147 k-points, 1,176-point k-mesh for the density of states): 18 s on 16 vCPUs (AMD EPYC).", "Together these used 30 vCPU-minutes."]}}